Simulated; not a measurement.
{"material": "amorphous Ge₃₀As₂₁Se₄₉", "nominal_atomic_percent": {"As": 21.0, "Ge": 30.0, "Se": 49.0}, "how_its_cells_were_made": "A learned potential (a NEP) cooled 6 melts of about 100 atoms (starting temperature 1200 K) at 0.7 K/ps, under 0.3 GPa, and another, PET-MAD, annealed them. VASP, in r²SCAN+rVV10 without spin, then relaxed each glass's atoms and volume at 0 K. The melts were cooled under a load, which was chosen to bring six trial glasses near their measured densities. So fast a quench leaves more disorder than a real glass has, and the composition may really crystallise or unmix.", "cell": "Number 3 of 6. One cell's values scatter about the glass's.", "atoms_in_the_cell": {"As": 20, "Ge": 29, "Se": 47}, "structure": {"method": "A learned potential's quench, last relaxed in r²SCAN+rVV10 by our DFT code.", "cubic_cell_side_angstrom": 13.885, "positions_angstrom": {"As": [[8.23, 9.39, 12.34], [6.16, 4.12, 3.0], [0.78, 5.24, 3.24], [5.33, 2.76, 6.8], [6.79, 3.4, 0.67], [8.53, 13.84, 4.36], [13.55, 6.42, 1.37], [2.51, 10.08, 12.36], [8.11, 8.23, 7.04], [10.95, 0.59, 7.31], [8.87, 1.48, 6.26], [5.87, 13.24, 11.38], [0.02, 3.03, 2.46], [11.26, 6.05, 2.42], [4.19, 2.84, 9.03], [3.81, 3.43, 2.79], [1.59, 2.27, 11.03], [0.13, 3.71, 0.26], [2.71, 0.8, 9.28], [0.15, 8.45, 2.71]], "Ge": [[5.52, 3.56, 12.32], [2.35, 4.39, 8.39], [10.49, 6.1, 9.03], [12.59, 5.61, 4.51], [3.02, 13.17, 4.95], [9.4, 11.3, 11.3], [3.4, 2.94, 5.26], [6.34, 1.72, 10.81], [10.86, 0.15, 3.59], [8.75, 4.27, 11.79], [8.26, 8.51, 2.42], [4.9, 10.09, 5.47], [13.45, 1.02, 11.77], [7.74, 11.25, 13.88], [2.62, 8.53, 3.09], [7.86, 5.72, 6.66], [13.78, 11.74, 2.41], [9.9, 12.24, 7.55], [4.6, 1.16, 2.34], [12.84, 12.18, 10.59], [5.8, 6.47, 2.34], [12.91, 6.15, 8.0], [1.98, 7.87, 10.09], [10.09, 3.24, 5.03], [13.88, 10.03, 7.54], [5.63, 10.88, 9.37], [4.76, 9.62, 13.48], [2.22, 12.47, 2.71], [11.42, 10.99, 4.8]], "Se": [[1.77, 1.21, 5.57], [2.77, 0.23, 1.12], [5.52, 5.17, 6.54], [12.22, 3.7, 5.95], [11.51, 0.26, 10.54], [11.48, 10.28, 10.92], [5.5, 12.07, 13.68], [0.28, 12.2, 8.66], [3.59, 10.55, 2.19], [12.43, 7.47, 5.97], [3.35, 11.74, 6.77], [6.64, 1.06, 1.1], [12.36, 2.1, 13.54], [8.92, 5.25, 4.54], [11.25, 10.25, 7.21], [11.74, 12.8, 1.75], [6.73, 5.44, 11.43], [12.27, 13.57, 5.49], [3.01, 10.07, 9.93], [10.58, 2.4, 2.85], [0.01, 10.82, 4.62], [8.97, 4.38, 8.24], [3.42, 6.48, 8.91], [8.96, 7.98, 9.25], [6.1, 9.21, 11.26], [10.74, 5.46, 11.36], [8.73, 2.09, 10.84], [3.2, 8.24, 5.33], [3.49, 13.6, 11.34], [3.59, 6.86, 1.62], [7.96, 10.88, 2.32], [5.21, 13.78, 4.24], [2.17, 7.65, 12.42], [0.29, 12.72, 12.49], [8.29, 12.15, 9.35], [9.22, 12.92, 13.04], [5.79, 8.82, 7.63], [13.84, 9.92, 0.85], [0.38, 3.89, 9.62], [10.61, 8.35, 2.8], [6.65, 7.87, 4.09], [3.5, 3.98, 13.23], [7.41, 7.16, 0.68], [8.33, 11.91, 5.76], [1.99, 4.71, 6.04], [9.09, 3.8, 0.26], [13.54, 8.23, 9.47]]}}, "density": {"method": "The volume that VASP's r²SCAN+rVV10 gave after the learned potential's quench.", "known_error": "It was about 4% under the measured density in 32 chalcogenide glasses and films.", "g_per_cm3": 4.54}, "thermal_conductivity": {"method": "Calculated by the harmonic theory of Allen and Feldman, in r²SCAN+rVV10 without spin, by our plane-wave PAW DFT code. That relaxed the cell's atoms again at its volume, to 0.003 eV/Å, and found its force constants by perturbation theory, at 300 eV and Γ. They were interpolated to 4×4×4 wavevectors, with the long-ranged forces of the Born charges. A mode's diffusivity sums its couplings to the others by the heat flux, and we gave that sum's delta function a Gaussian's standard deviation of 0.44 meV, which is four spacings of the lower half of the modes. The modes have Bose–Einstein statistics, and the structure is frozen at every temperature. Anharmonicity, the long free paths of sound waves, any electrons' heat and a film's interfaces are left out.", "known_error": "It usually reads low, and it failed its check on changes. For about 35 chalcogenide glasses and films at room temperature, it gave a median of about 0.75 of the measured value, and 0.6 to 1.15 for eight in ten. Most bulk selenides read about 0.7, as did Ge₂Sb₂Te₅, the best-measured film, while one laboratory's films and two Te-rich glasses mostly read high. It followed the changes among bulk Ge–Ga–Se glasses, but among like tellurides it did worse than assuming none. Other temperatures are unchecked, and many such glasses soften or crystallise below 600 K.", "at_300_k_w_per_m_k": 0.175, "along_x_y_and_z_at_300_k_w_per_m_k": [0.172, 0.193, 0.162], "by_temperature_w_per_m_k": {"100 K": 0.157, "150 K": 0.167, "200 K": 0.172, "250 K": 0.174, "300 K": 0.175, "400 K": 0.177, "500 K": 0.177, "600 K": 0.178}}, "dielectric_response": {"method": "Perturbation theory in r²SCAN+rVV10 by our DFT code, on one shifted k-point, with the ions' part from the harmonic modes at Γ. One soft mode can dominate that part in a cell.", "known_error": "These weren't checked against measurements, and defect levels in a quenched cell's gap can inflate them. In 99 chalcogenide cells the electronic constant was a median 6% above that of a method in VASP, and the static one 9%. In this cell, the program warned that the k-points may be too few for this response.", "electronic_dielectric_constant": 9.34, "static_dielectric_constant": 15.7, "mean_born_charges_e": {"As": 0.45, "Ge": 2.25, "Se": -1.58}}, "run_times": ["r²SCAN+rVV10 relaxation, perturbation theory with a field and Allen–Feldman sums in our DFT code (96 atoms): 852 s on 16 vCPUs (AMD EPYC)."]}